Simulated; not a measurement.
{"formula": "YPd2Pt", "space_group": "P4/mmm", "property": "relaxed structure and formation energy", "method": {"name": "r²SCAN", "program": "our DFT code", "known_error": "On alloys and other crystals with few anions or none in our tests, it missed measured formation enthalpies by 0.05 eV per atom and volumes by 1.5% on average. Its competing phases and elements may have used one too. Put on one zero, their energies agreed within 0.13 meV per atom in nine of ten, but about one magnetic run in fifty ended in another state."}, "notes": ["A learned potential took the relaxation's first steps, and DFT finished it. No distortion of lower symmetry was looked for, except any that an order of spins or orbitals brings, so the crystal may be unstable against one.", "The values with spin–orbit coupling rest on a further run, with no atom moved. All the others leave it out. In our tests on six compounds, our DFT code and VASP differed by 0.01 eV per atom on average in the coupling's effect on the formation energy.", "The hull is built from a list of measured and predicted phases of these elements, in the same method. Most of those were relaxed by a learned potential and then loosely by DFT, which in a few left the potential's cell as it was.", "In our tests the cohesive energies of 22 transition metals missed by 0.4 eV per atom on average, and a compound carries its elements' errors in proportion.", "The states at the Fermi level are averaged over about 0.1 eV.", "The formation energy is relative to hcp Y (ferromagnetic in r²SCAN, unlike the real metal; the moments lower it by about 40 meV per atom), fcc Pd (ferromagnetic in r²SCAN, unlike the real metal; the moments lower it by about 10 meV per atom) and fcc Pt.", "Our list of phases has no other structure of this formula, so none was compared."], "structure": {"cell": {"a": 4.107, "c": 4.074}, "sites": [["Y", "1a", 0, 0, 0], ["Pd", "2e", 0, 0.5, 0.5], ["Pt", "1c", 0.5, 0.5, 0]], "relaxed_in": "r²SCAN", "before_relaxation": {"source": "a calculated one from the Alexandria database", "space_group": "P4/mmm", "cell": {"a": 4.143, "c": 4.109}, "sites": [["Y", "1a", 0, 0, 0], ["Pd", "2e", 0, 0.5, 0.5], ["Pt", "1c", 0.5, 0.5, 0]]}}, "values": {"formation_energy_eV_per_atom": -0.953, "energy_above_hull_meV_per_atom": 0, "cohesive_energy_eV_per_atom": 5.45, "band_gap_eV": 0.0, "states_at_fermi_level_per_eV_per_atom": 0.48, "unenhanced_sommerfeld_coefficient_mJ_per_K2_per_mol_of_atoms": 1.12, "density_g_per_cm3": 12.01, "volume_Å3_per_atom": 17.18, "magnetic_order": "none", "formation_energy_with_spin_orbit_eV_per_atom": -0.931, "band_gap_with_spin_orbit_eV": 0.0, "states_at_fermi_level_with_spin_orbit_per_eV_per_atom": 0.49, "dimensions_of_bonding": 3, "is_polar": false, "nearest_neighbours_Å": {"Pd–Pt": 2.89, "Y–Pd": 2.89}, "neighbours": {"Y": "8 Pd at 2.89 Å and 4 Pt at 2.90 Å [cuboctahedron]", "Pd": "4 Y at 2.89 Å, 4 Pt at 2.89 Å and 4 Pd at 2.90 Å [cuboctahedron]", "Pt": "8 Pd at 2.89 Å and 4 Y at 2.90 Å [cuboctahedron]"}, "lowest_mixture_of_other_formulas": [{"formula": "Y2Pd3Pt3", "space_group": "Pmmm", "share_of_atoms": 0.667, "formation_energy_eV_per_atom": -0.982, "structure_is_from": "Alexandria"}, {"formula": "YPd3", "space_group": "Pm-3m", "share_of_atoms": 0.333, "formation_energy_eV_per_atom": -0.883, "structure_is_from": "the Materials Project"}], "energy_above_that_mixture_meV_per_atom": -4}, "notes_on_the_results": {"notes": ["The relaxed crystal is itself among the listed phases, one built by analogy with a form of CePd₂Pt.", "No lower state came from starting with parallel spins."]}, "run_times": {"relaxation_and_ground_state": ["The learned potential PET-MAD, first guess at the structure, which DFT may not use (4 atoms): 11 s on 4 vCPUs (Intel Xeon).", "Our DFT code, r²SCAN single point, 4 runs (4 atoms): from 6 s (432 k-points, light settings) to 10 s (432 k-points, spin-polarised, light settings) on 4 vCPUs (AMD EPYC), summing to 32 s.", "Our DFT code, r²SCAN relaxation (4 atoms, 588 k-points, 6 steps): 15 s on 4 vCPUs (AMD EPYC).", "Our DFT code, r²SCAN relaxation (4 atoms, 3,136 k-points, 6 steps): 16 s on 16 vCPUs (AMD EPYC).", "Our DFT code, r²SCAN single point with band energies (4 atoms, 640 k-points, bands at 283 k-points): 11 s on 4 vCPUs (AMD EPYC).", "Our DFT code, r²SCAN single point with density of states (4 atoms, 2,000 k-points): 11 s on 4 vCPUs (AMD EPYC).", "Our DFT code, r²SCAN+SOC single point with density of states (4 atoms, 2,000 k-points): 17 s on 16 vCPUs (AMD EPYC).", "Together these used 14 vCPU-minutes."]}}